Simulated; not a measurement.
{"series": "Displacing an atom A, bonded to 4 A, in crystals A of the diamond structure, with the kick's direction fixed (random direction 3, along [−1 −0.48 0.9], 16° from pointing at a bonded neighbour)", "what_changes": "the crystal", "about": "These values are gathered from the members' own records, and the series may have further members that aren't given here. A pair of members is compared in the methods that have both. The methods disagree on it if two put it in opposite orders, each by more than any stated margin, and it's otherwise too close to tell if one is within that margin. Signs are counted likewise. A percentage is null where the mean size is within the margin. Agreement between methods doesn't show that they're right.", "quantities": [{"quantity": "the threshold displacement energy for any lasting damage, in eV", "methods_and_checks": [{"for": ["C in C", "Ge in Ge"], "about": "Molecular dynamics in r²SCAN, in VASP, from rest, in cells of about 140 to 200 atoms. The damage may be among any of the crystal's elements, and not only the struck one. In tetrahedral semiconductors this method passed its check against measurements. It sets r²SCAN's least threshold for a vacancy and an interstitial, over 10 to 16 directions, against one study's least threshold for each atom, as measured by irradiation with electrons: Si in Si, 10.4 against 12.9 eV (−19%, Loferski and Rappaport, Phys. Rev. 111, 432 (1958)); Ge in Ge, 9.52 against 14.5 eV (−34%, Loferski and Rappaport, Phys. Rev. 111, 432 (1958)); C in diamond, 31.1 against 35 eV (−11%, Phys. Rev. B 14, 3690 (1976)); C in SiC (3C), 18 against 21 eV (−14%, Limoge, C. R. Physique 9, 370 (2008)); As in GaAs, 10.4 against 10 eV (+4%, Barry et al., IEEE Trans. Nucl. Sci. 37, 1726 (1990)); P in InP, 10.4 against 8 eV (+30%, Massarani and Bourgoin, Phys. Rev. B 34, 2470 (1986)); Ga in GaN, 23.7 against 19 eV (+25%, IEEE Trans. Nucl. Sci. (2002)). The median error is 19%, against a pass mark of 25%. Of the 13 pairs whose measured values differ by a factor of 1.5 or more, 11 are in the right order, against a mark of 80%, and the error in their log ratios is 32% of those ratios' size, against a mark of 50%. Our rule for an empty site was changed after InP's first results had been seen. That is 7 of the 14 atoms that were planned, and the rest were left out for their cost and their little use in chips. Indium in InP wasn't among them, as its two measurements disagree (3 to 4 eV, and 6.7), but our 10.4 eV is at least 55% over both, and with 6.7 the pairs' order would just miss its mark. Our damage may be among any element and has to last only a picosecond or less, whereas a measurement is put down to one element, and sees only defects that last far longer."}, {"for": ["Si in Si"], "about": "Molecular dynamics in r²SCAN, in VASP, from rest, in cells of about 140 to 200 atoms. The damage may be among any of the crystal's elements, and not only the struck one. In this crystal it's read from the last, warm frame, with no relaxation, so the thresholds may be too low. In tetrahedral semiconductors this method passed its check against measurements. It sets r²SCAN's least threshold for a vacancy and an interstitial, over 10 to 16 directions, against one study's least threshold for each atom, as measured by irradiation with electrons: Si in Si, 10.4 against 12.9 eV (−19%, Loferski and Rappaport, Phys. Rev. 111, 432 (1958)); Ge in Ge, 9.52 against 14.5 eV (−34%, Loferski and Rappaport, Phys. Rev. 111, 432 (1958)); C in diamond, 31.1 against 35 eV (−11%, Phys. Rev. B 14, 3690 (1976)); C in SiC (3C), 18 against 21 eV (−14%, Limoge, C. R. Physique 9, 370 (2008)); As in GaAs, 10.4 against 10 eV (+4%, Barry et al., IEEE Trans. Nucl. Sci. 37, 1726 (1990)); P in InP, 10.4 against 8 eV (+30%, Massarani and Bourgoin, Phys. Rev. B 34, 2470 (1986)); Ga in GaN, 23.7 against 19 eV (+25%, IEEE Trans. Nucl. Sci. (2002)). The median error is 19%, against a pass mark of 25%. Of the 13 pairs whose measured values differ by a factor of 1.5 or more, 11 are in the right order, against a mark of 80%, and the error in their log ratios is 32% of those ratios' size, against a mark of 50%. Our rule for an empty site was changed after InP's first results had been seen. That is 7 of the 14 atoms that were planned, and the rest were left out for their cost and their little use in chips. Indium in InP wasn't among them, as its two measurements disagree (3 to 4 eV, and 6.7), but our 10.4 eV is at least 55% over both, and with 6.7 the pairs' order would just miss its mark. Our damage may be among any element and has to last only a picosecond or less, whereas a measurement is put down to one element, and sees only defects that last far longer."}], "members": [{"member": "C in C", "r²SCAN": 53.8}, {"member": "Ge in Ge", "r²SCAN": 12.5}, {"member": "Si in Si", "r²SCAN": 13.7}]}, {"quantity": "the threshold displacement energy for a vacancy and an interstitial, in eV", "methods_and_checks": [{"for": ["C in C", "Ge in Ge"], "about": "Molecular dynamics in r²SCAN, in VASP, from rest, in cells of about 140 to 200 atoms. The damage may be among any of the crystal's elements, and not only the struck one. In tetrahedral semiconductors this method passed its check against measurements. It sets r²SCAN's least threshold for a vacancy and an interstitial, over 10 to 16 directions, against one study's least threshold for each atom, as measured by irradiation with electrons: Si in Si, 10.4 against 12.9 eV (−19%, Loferski and Rappaport, Phys. Rev. 111, 432 (1958)); Ge in Ge, 9.52 against 14.5 eV (−34%, Loferski and Rappaport, Phys. Rev. 111, 432 (1958)); C in diamond, 31.1 against 35 eV (−11%, Phys. Rev. B 14, 3690 (1976)); C in SiC (3C), 18 against 21 eV (−14%, Limoge, C. R. Physique 9, 370 (2008)); As in GaAs, 10.4 against 10 eV (+4%, Barry et al., IEEE Trans. Nucl. Sci. 37, 1726 (1990)); P in InP, 10.4 against 8 eV (+30%, Massarani and Bourgoin, Phys. Rev. B 34, 2470 (1986)); Ga in GaN, 23.7 against 19 eV (+25%, IEEE Trans. Nucl. Sci. (2002)). The median error is 19%, against a pass mark of 25%. Of the 13 pairs whose measured values differ by a factor of 1.5 or more, 11 are in the right order, against a mark of 80%, and the error in their log ratios is 32% of those ratios' size, against a mark of 50%. Our rule for an empty site was changed after InP's first results had been seen. That is 7 of the 14 atoms that were planned, and the rest were left out for their cost and their little use in chips. Indium in InP wasn't among them, as its two measurements disagree (3 to 4 eV, and 6.7), but our 10.4 eV is at least 55% over both, and with 6.7 the pairs' order would just miss its mark. Our damage may be among any element and has to last only a picosecond or less, whereas a measurement is put down to one element, and sees only defects that last far longer."}, {"for": ["Si in Si"], "about": "Molecular dynamics in r²SCAN, in VASP, from rest, in cells of about 140 to 200 atoms. The damage may be among any of the crystal's elements, and not only the struck one. In this crystal it's read from the last, warm frame, with no relaxation, so the thresholds may be too low. In tetrahedral semiconductors this method passed its check against measurements. It sets r²SCAN's least threshold for a vacancy and an interstitial, over 10 to 16 directions, against one study's least threshold for each atom, as measured by irradiation with electrons: Si in Si, 10.4 against 12.9 eV (−19%, Loferski and Rappaport, Phys. Rev. 111, 432 (1958)); Ge in Ge, 9.52 against 14.5 eV (−34%, Loferski and Rappaport, Phys. Rev. 111, 432 (1958)); C in diamond, 31.1 against 35 eV (−11%, Phys. Rev. B 14, 3690 (1976)); C in SiC (3C), 18 against 21 eV (−14%, Limoge, C. R. Physique 9, 370 (2008)); As in GaAs, 10.4 against 10 eV (+4%, Barry et al., IEEE Trans. Nucl. Sci. 37, 1726 (1990)); P in InP, 10.4 against 8 eV (+30%, Massarani and Bourgoin, Phys. Rev. B 34, 2470 (1986)); Ga in GaN, 23.7 against 19 eV (+25%, IEEE Trans. Nucl. Sci. (2002)). The median error is 19%, against a pass mark of 25%. Of the 13 pairs whose measured values differ by a factor of 1.5 or more, 11 are in the right order, against a mark of 80%, and the error in their log ratios is 32% of those ratios' size, against a mark of 50%. Our rule for an empty site was changed after InP's first results had been seen. That is 7 of the 14 atoms that were planned, and the rest were left out for their cost and their little use in chips. Indium in InP wasn't among them, as its two measurements disagree (3 to 4 eV, and 6.7), but our 10.4 eV is at least 55% over both, and with 6.7 the pairs' order would just miss its mark. Our damage may be among any element and has to last only a picosecond or less, whereas a measurement is put down to one element, and sees only defects that last far longer."}], "members": [{"member": "C in C", "r²SCAN": 53.8}, {"member": "Ge in Ge", "r²SCAN": 12.5}, {"member": "Si in Si", "r²SCAN": 13.7}]}, {"quantity": "the energy stored in the relaxed damage that the weakest damaging kick leaves, in eV", "methods_and_checks": ["Single points in VASP, without spin, on the damage that r²SCAN's molecular dynamics left, relaxed in r²SCAN. The members' damage may be of different kinds. These energies haven't been checked against measurements."], "members": [{"member": "C in C", "r²SCAN": 16.55, "PBEsol": 15.77, "RPBE": 16.12, "HSE06": 17.38}, {"member": "Ge in Ge", "r²SCAN": 6.19, "PBEsol": 4.63, "RPBE": 4.64, "HSE06": 6.38}], "agreement": {"margin": 0.2, "all methods": {"on_each_member's_sign": {"agree": 2, "disagree": 0}, "on_each_pair's_order": {"agree": 1, "disagree": 0}}, "PBEsol against r²SCAN": {"on_each_member's_sign": {"agree": 2, "disagree": 0}, "on_each_pair's_order": {"agree": 1, "disagree": 0}, "mean_difference": -1.17, "mean_absolute_difference_as_percent_of_the_mean_size": 10.3, "mean_absolute_difference_in_changes_between_members_as_percent_of_their_mean_size": 7.5}, "RPBE against r²SCAN": {"on_each_member's_sign": {"agree": 2, "disagree": 0}, "on_each_pair's_order": {"agree": 1, "disagree": 0}, "mean_difference": -0.99, "mean_absolute_difference_as_percent_of_the_mean_size": 8.7, "mean_absolute_difference_in_changes_between_members_as_percent_of_their_mean_size": 10.8}, "HSE06 against r²SCAN": {"on_each_member's_sign": {"agree": 2, "disagree": 0}, "on_each_pair's_order": {"agree": 1, "disagree": 0}, "mean_difference": 0.51, "mean_absolute_difference_as_percent_of_the_mean_size": 4.5, "mean_absolute_difference_in_changes_between_members_as_percent_of_their_mean_size": 6.2}}}]}